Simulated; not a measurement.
{"formula": "Zr2CoAl3", "space_group": "R-3m", "property": "orbital make-up of the electronic states", "method": {"name": "r²SCAN, with Löwdin's projections of the states", "program": "our DFT code", "known_error": "In our tests on 61 crystals, our DFT code and VASP agreed within 0.05 eV on a centre and 1 point on a share nine times in ten, but another choice of orbitals often changes a share by 10 to 60% of itself, and typically moves a centre by 0.1 eV, or by 0.3 for an early metal's d and 0.7 for a metal's p."}, "notes": ["Our DFT code projects the states on free atoms' orbitals, made orthogonal by Löwdin's method, and our own script averages over energy, so counts and shares are approximate.", "A shell's centre is the mean energy of the middle 80% of its filled states, over all its element's atoms, and its marks are the means around their 10% and 90% points. Its count includes its share of the bonds, so a formally empty shell has one too.", "Energies are from the Fermi level, and states are counted down to −12 eV, or −17 for Zr 4d and Al 3p. A shell may have gaps between its marks, so its centre is a mean and needn't be a level. Weight in a distant band can pull a mark far out, and the centre too.", "Densities of states are of both spins, and are converged to about 5%, except beside narrow peaks and in dips. Those at the Fermi level are averaged over about 0.1 eV, so beside a steep edge they take in its tail.", "The rest of the states lies in shells that aren't named, such as most elements' outer s, or in no orbital, as between the atoms. Most metals' empty p shells aren't projected on, so their neighbours' counts and shares take in part of that weight.", "The remaining notes are on the crystal's structure and ground state.", "r²SCAN puts the magnetic metals Cr, Fe and Co too low in energy beside many of their compounds, so one that has been made can seem unstable, most of all where that element is among its competing phases.", "A non-collinear magnetic order, of which none was calculated, may be lower.", "r²SCAN can give a metal moments that are too large, or that the real one lacks, and can choose the wrong order."], "structure": {"cell": {"a": 5.247, "c": 12.611}, "sites": [["Zr", "6c", 0, 0, 0.3733], ["Co", "3a", 0, 0, 0], ["Al", "9d", 0.5, 0, 0.5]], "relaxed_in": "r²SCAN", "starting_structure": "a calculated one from the Materials Project"}, "values": {"filled_shells": {"Zr 4d": {"electrons_per_atom": 3.1, "centre_eV": -1.65, "lower_mark_eV": -4.6, "upper_mark_eV": -0.2}, "Co 3d": {"electrons_per_atom": 7.8, "centre_eV": -2.2, "lower_mark_eV": -3.6, "upper_mark_eV": -0.8}, "Al 3p": {"electrons_per_atom": 2.4, "centre_eV": -3.15, "lower_mark_eV": -6.9, "upper_mark_eV": -0.7}}, "states_at_the_fermi_level_per_eV_per_atom": 0.54, "mean_states_per_eV_per_atom_in_ranges_from_the_fermi_level": {"−1.5 to 0 eV": 0.84, "−0.3 to 0 eV": 0.77, "0 to 0.3 eV": 0.55, "0 to 1.5 eV": 0.55}, "shares_at_the_fermi_level_percent": {"Zr 4d": 59, "Co 3d": 17, "Al 3p": 15, "the rest": 9}, "states_at_the_fermi_level_per_eV_per_atom_of_its_element": {"Zr 4d": 0.97, "Co 3d": 0.56, "Al 3p": 0.16}}, "ground_state": {"method": "r²SCAN", "program": "our DFT code", "energy_above_hull_meV_per_atom": 16, "magnetic_order": "antiferromagnetic"}, "notes_on_the_results": {"notes": ["Within 1.5 eV of the Fermi level the density of states, per eV and atom and averaged over about 0.1 eV, is highest (0.98) at −1.05 eV. Within 1.5 eV of the Fermi level it is lowest (0.26) at +1.10 eV.", "The remaining notes are on the crystal's structure and ground state.", "Another structure of this formula, one from Alexandria in space group P6_3/mmc, lies 12 meV per atom below the crystal."]}, "run_times": {"this_property": ["Our DFT code, r²SCAN single point with density of states (12 atoms, 8×8×8 k-mesh, 15×15×15 k-mesh for the density of states, spin-polarised): 77 s on 16 vCPUs (AMD EPYC)."]}}